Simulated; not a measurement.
{"formula": "Ca2Pd4InSn3", "space_group": "P-4m2", "property": "electric field gradients and quadrupole couplings", "method": {"name": "r²SCAN", "program": "our DFT code", "known_error": "In our tests on 74 crystals, 83 quadrupole couplings of various elements lay typically 10% from the measured ones, and within 25% four times in five, though small ones can be far off."}, "notes": ["The gradients are for atoms at rest. Vzz is the tensor's principal value of largest size. A coupling is the size of eQVzz/h, for the isotope's tabulated quadrupole moment Q (Stone, IAEA, INDC(NDS)-0833, 2021). A site's number counts its element's sites in the structure's order.", "Spin–orbit coupling is left out, which can move the gradients at and beside In and Sn. In our tests it moved some heavy elements' by next to nothing, and Bi's in Bi₂Se₃ by over half."], "caution": "Some of these results are doubtful; see the notes after them.", "structure": {"cell": {"a": 4.481, "c": 11.064}, "sites": [["Ca", "2g", 0, 0.5, 0.2447], ["Pd", "1a", 0, 0, 0], ["Pd", "1b", 0.5, 0.5, 0], ["Pd", "2g", 0, 0.5, 0.6377], ["In", "1c", 0.5, 0.5, 0.5], ["Sn", "1d", 0, 0, 0.5], ["Sn", "2g", 0, 0.5, 0.8726]], "relaxed_in": "r²SCAN", "starting_structure": "a calculated one from the Alexandria database"}, "values": {"sites": {"Ca": {"Vzz_1e21_V_per_m2": 0.71, "asymmetry": 0.33, "isotope": "43Ca", "quadrupole_coupling_size_MHz": 0.703, "highest_NQR_line_MHz": 0.149}, "Pd1": {"Vzz_1e21_V_per_m2": 2.54, "asymmetry": 0.0, "isotope": "105Pd", "quadrupole_coupling_size_MHz": 40.5, "highest_NQR_line_MHz": 12.1}, "Pd2": {"Vzz_1e21_V_per_m2": 2.99, "asymmetry": 0.0, "isotope": "105Pd", "quadrupole_coupling_size_MHz": 47.7, "highest_NQR_line_MHz": 14.3}, "Pd3": {"Vzz_1e21_V_per_m2": 2.88, "asymmetry": 0.2, "isotope": "105Pd", "quadrupole_coupling_size_MHz": 46.0, "highest_NQR_line_MHz": 13.7}, "In": {"Vzz_1e21_V_per_m2": -4.44, "asymmetry": 0.0, "Vzz_axis": "along c", "isotope": "115In", "quadrupole_coupling_size_MHz": 82.8, "highest_NQR_line_MHz": 13.8}, "Sn1": {"Vzz_1e21_V_per_m2": -7.83, "asymmetry": 0.0}, "Sn2": {"Vzz_1e21_V_per_m2": -2.21, "asymmetry": 0.42}}}, "ground_state": {"method": "r²SCAN", "program": "our DFT code", "energy_above_hull_meV_per_atom": 21, "magnetic_order": "none"}, "notes_on_the_results": {"notes": ["By Löwdin's projections, In's p orbital along the axis of Vzz holds 0.86 electrons, and the two across it 0.69 each on average. These counts move charge from anions to cations, so they compare only between sites with like neighbours, and to about 0.03 electron. In our tests an imbalance of under 0.2 electron followed the gradient poorly.", "The gradient at Pd1, Pd2 and Pd3 is what is left of large parts that cancel. In our repeats of gradients over 0.3 × 10²¹ V/m² that passed our other checks, our DFT code's and VASP's sizes differed by over a quarter at 3 of 36 sites of Pd and 12 of 55 of Pt.", "At Ca, Pd1, Pd2, Pd3, Sn1 and Sn2, a coarser mesh of k-points may change the gradient by up to a quarter, or by 0.04 × 10²¹ V/m² where it is small."]}, "run_times": {"this_property": ["Our DFT code, r²SCAN single point with electric field gradients (10 atoms, 1,690 k-points): 26 s on 16 vCPUs (AMD EPYC).", "Our DFT code, r²SCAN single point with electric field gradients (10 atoms, 784 k-points): 56 s on 4 vCPUs (AMD EPYC).", "Our DFT code, r²SCAN single point (10 atoms, 384 k-points): 51 s on 4 vCPUs (AMD EPYC).", "Together these used 14 vCPU-minutes."]}}